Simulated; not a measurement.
{"formula": "Pu2I2Cl3", "space_group": "C2/m", "property": "magnetic ground state among collinear orders", "method": {"name": "r²SCAN+rVV10", "program": "dft", "known_error": "On compounds of Ce, Yb and the actinides in our tests, it told rightly whether a magnet has a net moment or is an antiferromagnet in 29 of 41, and gave moments to 30 of 43 that have no magnetic order."}, "notes": ["The moments are spins alone, and a site's is that within a sphere whose radius is about 0.4 of its atom's shortest bond.", "The values with spin–orbit coupling rest on a further run, with no atom moved and the spins started along c. All the others leave it out. A small change in an actinide's spin doesn't show that the coupling matters little.", "A partly filled 5f shell has several states in r²SCAN, and a calculation can end in one that is up to 0.1 eV per atom above the lowest, with another gap and another ranking of the magnetic orders. In our tests, r²SCAN put plutonium's dihalides, Pu₂Cl₅ and Pu₂Br₅ 50 to 150 meV per atom below mixtures of the metal and the trihalide. That is doubtful, since a study of the phase diagram of Pu and PuCl₃ found no lower chloride (Los Alamos report LADC-5728).", "The moments on plutonium are the spins alone, without the orbital moment, which opposes the spin and is usually as large or larger. The real moments on plutonium, and their order, may be quite different, or they may vanish. With five 5f electrons plutonium's real moment is about 1 μB at most, and with six it is zero, so a larger spin here doesn't mean a larger real moment.", "r²SCAN puts the filled 5f levels of plutonium too high and the empty ones too low, so the real gap may be much wider than r²SCAN's, as it was by 1.5 to 2 eV in our tests of three dioxides."], "caution": "Some of these results are doubtful; see the notes after them.", "structure": {"cell": {"a": 11.686, "b": 4.434, "c": 8.211, "beta": 113.2}, "sites": [["Pu", "4i", 0.3469, 0, 0.7771], ["I", "4i", 0.3566, 0, 0.1993], ["Cl", "2a", 0, 0, 0], ["Cl", "4i", 0.1367, 0, 0.437]], "relaxed_in": "r²SCAN+rVV10", "starting_structure": "a calculated one from the Alexandria database"}, "values": {"magnetic_order": "ferromagnetic", "kind_of_order_is_decided_in_this_method": true, "net_moment_μB_per_formula_unit": 11.0, "magnetisation_T": 0.66, "site_moments_μB": {"Pu": 5.14, "I": -0.04}, "with_spin_orbit": {"sizes_of_spin_moments_μB": {"Pu": 4.97}, "net_spin_moment_μB_per_formula_unit": 10.72}, "without_it_on_the_same_k_points": {"sizes_of_spin_moments_μB": {"Pu": 5.14}, "net_spin_moment_μB_per_formula_unit": 11.0}, "list_of_orders": [{"order": "parallel spins", "energy_meV_per_magnetic_atom": 0}, {"order": "spins opposed in none of the Pu–Pu pairs at 3.99 Å, all at 4.43 Å, half at 4.76 Å, half at 5.47 Å, all at 5.96 Å, half at 6.25 Å and all at 6.81 Å", "energy_meV_per_magnetic_atom": 3.5}, {"order": "spins opposed in none of the Pu–Pu pairs at 3.99 Å, all at 4.43 Å, half at 4.76 Å, half at 5.47 Å, all at 5.96 Å, half at 6.25 Å and none at 6.81 Å", "energy_meV_per_magnetic_atom": 3.6}, {"order": "spins opposed in none of the Pu–Pu pairs at 3.99 Å, none at 4.43 Å, all at 4.76 Å, none at 5.47 Å, none at 5.96 Å, none at 6.25 Å and all at 6.81 Å", "energy_meV_per_magnetic_atom": 4.6}]}, "ground_state": {"method": "r²SCAN+rVV10", "program": "dft", "energy_above_hull_meV_per_atom": 0}, "notes_on_the_results": {"notes": ["By their coarse meshes of k-points, the list's energies can be several meV off.", "The pairs that Cl bridges at over 140° are Pu–Cl–Pu at 5.96 Å (180°).", "This is the lowest state found from 12 collinear starts. The list's distances and energies, per Pu, are from rougher runs with fewer k-points, on the structure relaxed from parallel spins. With the full k-points, and relaxed only where that promised a gain, the best other state lies 3.6 meV per Pu higher. The list leaves out further states, from +5.8 up."]}}